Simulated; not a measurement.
{"formula": "TlCaF5", "space_group": "C2/c", "property": "spin–orbit splittings at the band edges", "method": {"name": "r²SCAN with spin–orbit coupling", "program": "dft", "known_error": "In our tests on 11 semiconductors with no atom heavier than tellurium, r²SCAN's split-off energies were typically 5% under the measured ones (in Carrier and Wei, arXiv:cond-mat/0403409), while its gaps are usually too narrow, and its spin splittings have had only one test against measurement (Sakano et al., arXiv:1205.3005)."}, "notes": ["The bands, and so the gap, were made self-consistent with spin–orbit coupling, with no atom moved.", "The crystal has an inversion, which with time reversal keeps every level twofold, so no band's spins are split.", "The remaining notes are on the crystal's structure and ground state.", "The gap of a halide in r²SCAN is typically 25 to 35% too narrow, by our tests."], "structure": {"cell": {"a": 9.251, "b": 7.006, "c": 7.896, "beta": 112.83}, "sites": [["Tl", "4e", 0, 0.4588, 0.25], ["Ca", "4a", 0, 0, 0], ["F", "4e", 0, 0.1397, 0.25], ["F", "8f", 0.0169, 0.3188, 0.9567], ["F", "8f", 0.2429, 0.4515, 0.3538]], "relaxed_in": "r²SCAN", "starting_structure": "a calculated one from the Alexandria database"}, "values": {"r²SCAN_gap_without_the_coupling_eV": 4.04, "r²SCAN_gap_with_the_coupling_eV": 4.02, "valence_top_at": "Γ", "conduction_bottom_at": "Γ", "valence_spin_splitting_meV": 0, "valence_spin_splitting_coefficient_α_eV_Å": 0, "conduction_spin_splitting_meV": 0, "conduction_spin_splitting_coefficient_α_eV_Å": 0}, "ground_state": {"method": "r²SCAN", "program": "dft", "energy_above_hull_meV_per_atom": 63, "magnetic_order": "none"}, "notes_on_the_results": {"notes": ["Without the coupling, neither edge is a threefold level that lies clear of the other bands, so no split-off energy is given.", "The remaining notes are on the crystal's structure and ground state.", "Another structure of this formula, one built by analogy in space group P2_1/c, lies 7 meV per atom below the crystal."]}, "run_times": {"this_property": ["r²SCAN+SOC single point with band energies (14 atoms, 45 k-points, with a search for the band edges over many further k-points): 24 s on 16 vCPUs (Intel Xeon)."]}}